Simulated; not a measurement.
{"property": "how strain changes a hop's barrier", "host": "wurtzite BeO", "formula": "BeO", "defect": "an interstitial Ar", "symbol": "Ar_i", "method": "Plane-wave PAW DFT, in a supercell of 224 sites with one k-point away from Γ, Gaussian smearing of 0.01 eV and no symmetry, at 0 K and without vibrations, dispersion or spin–orbit coupling. The starts are the lowest form and the highest saddle of the lowest path for long-range travel that a search with elastic bands had found in r²SCAN, without strain and with an older build. r²SCAN relaxed the atoms to 0.005 eV/Å without strain, and to 0.01 at each strain of the series. The saddle, to twice those forces, came from a minimum-mode search that tested its curvature and order once but not its ends, and was mostly followed by relaxations across that mode and our own Newton steps along it. HSE06 and PBEsol each moved the atoms again, without strain. Each method has its own lattice and elastic constants, and its cutoff's middle is 570 eV in r²SCAN, 510 eV in HSE06 and 510 eV in PBEsol. Each relaxed cell was searched for lower electronic states. A strained one starts from the unstrained structure and magnetic order, so another form may come lower under strain. Dipoles come from the stress less the perfect supercell's, averaged over the defect's own symmetry.", "known_error": "This kind missed its check against measurements. The main methods missed five measured migration volumes, all small, by 93% of their mean size on average. Only one was in a host with a gap, germanium, where r²SCAN has the right sign but over twice the size. No saddle's anisotropy was checked. A migration volume can depend on the supercell's size, mostly in oxides and Ge. In r²SCAN a larger supercell changed 13 of 77 migration volumes by over 10% and 0.5 Å³, with a median of 19% among those. Ten of them were among the 32 in oxides, and two among the five in Ge.", "definitions": "Strain and stress are positive in tension. The conventional cell's a lies along x and its b in the plane of x and y, and tensors are listed as xx, yy, zz, yz, xz and xy. The elastic dipole is minus the formation energy's slope in the strain, with the atoms' chemical potentials fixed. The relaxation volume is that energy's slope in the pressure, where 1 Å³ is 6.24 meV/GPa. It's the crystal's change of volume at a fixed number of sites. An atom's listed neighbours are only its nearest, and may leave out bonds that are over about a tenth longer. The barrier is the saddle's energy over the lowest form's, which needn't lie beside it, and leaves out the defect's formation. The migration dipole is the saddle's less the mean over the lowest form's orientations, and a positive migration volume means that pressure raises the barrier. Under biaxial strain the crystal is a film on the named plane with a free face, and under uniaxial stress a bar along the named direction with free sides, both by linear elasticity. Slopes are for the printed orientation under each equivalent plane or direction. The series takes at each sign the one that lowers the energy most, as if the defect could turn, and does so for the form and the saddle separately, so it gives the easiest copy of this hop, which needn't be enough for long-range travel. The barrier's slopes hold only while a strain splits the lowest form's orientations by less than kT.", "notes": ["Another saddle on the path lay within 0.15 eV of this one, and could become the highest under strain.", "Another form lay within 0.15 eV of the lowest, and could fall below it under strain.", "This charge needn't be the stable one at a given Fermi level."], "host_crystal": {"space_group": "P6_3mc", "a_b_c_Å": {"r²SCAN": [2.691, 2.691, 4.371], "HSE06": [2.684, 2.684, 4.357], "PBEsol": [2.692, 2.692, 4.371]}, "volume_per_atom_Å3": {"r²SCAN": 6.85, "HSE06": 6.8, "PBEsol": 6.86}, "bulk_modulus_GPa": {"r²SCAN": 225, "HSE06": 228, "PBEsol": 217}, "elastic_constants_in_r²SCAN_GPa": {"C11": 462, "C12": 125, "C13": 87, "C33": 501, "C44": 149, "C66": 168}, "band_gap_eV": {"r²SCAN": 8.56, "HSE06": 9.65, "PBEsol": 7.52}, "gap_under_pressure_meV_per_GPa": {"r²SCAN": 49.3, "HSE06": 50.0, "PBEsol": 48.1}}, "lowest_form": {"charge": 0, "net_spin_μB": 0, "structure_in_r²SCAN": {"point_group_within_0.1_Å": "3m", "in_words": "One Ar has 1 Be at 1.83 Å and 1 O at 2.04 Å, and lies 0.72 Å from a site of Be, which in the perfect crystal has 4 neighbours at a mean 1.65 Å. One Be lies between the sites, with 4 O at 1.61 to 1.76 Å and 1 Ar at 1.83 Å. One O lies between the sites, with 4 Be at 1.58 to 1.65 Å. A site of O, which in the perfect crystal has 4 neighbours at a mean 1.65 Å, is empty, with 1 Ar at 0.93 Å and 3 Be at 1.81 Å from its middle. The host's other largest moves are O by 0.33 Å, O by 0.33 Å, O by 0.33 Å and O by 0.33 Å.", "nearest_atoms_Å": ["Be 0.00 0.00 -2.11", "Ar 0.00 0.00 -0.29", "O 0.00 0.00 1.76", "Be 0.00 -0.01 3.33", "O 0.00 0.00 -3.73", "Be 1.40 -0.81 1.46", "Be 0.00 1.62 1.46", "Be -1.40 -0.81 1.46", "O -1.50 -0.87 -1.82", "O 1.49 -0.86 -1.82", "O 0.00 1.73 -1.82", "O 0.00 1.79 3.05"]}, "Bader_charges_and_volumes_in_r²SCAN": "Ar -0.14 e and 13.4 Å³; Be +1.75 e and 1.3 Å³; O -1.71 e and 10.4 Å³; the perfect host's Be +1.76 e and 1.4 Å³; the perfect host's O -1.76 e and 12.3 Å³", "elastic_dipole_eV": {"r²SCAN": [24.2, 24.2, 48.3, 0.0, 0.0, 0.0], "HSE06": [24.1, 24.1, 48.3, 0.0, 0.0, 0.0], "PBEsol": [22.5, 22.5, 45.7, 0.0, 0.0, 0.0]}, "relaxation_volume_Å3": {"r²SCAN": 23.0, "HSE06": 22.6, "PBEsol": 22.3}}, "saddle": {"charge": 0, "net_spin_μB": 0, "structure_in_r²SCAN": {"point_group_within_0.1_Å": "m", "in_words": "One Ar has 1 Be at 1.81 Å and 1 O at 2.08 Å, and lies 0.69 Å from a site of Be, which in the perfect crystal has 4 neighbours at a mean 1.65 Å. One O lies between the sites, with 3 Be at 1.56 to 1.62 Å. One Be lies between the sites, with 2 O at 1.60 Å, 1 Ar at 1.81 Å and 2 Be at 2.07 Å. A site of O, which in the perfect crystal has 4 neighbours at a mean 1.65 Å, is empty, with 1 Ar at 0.99 Å and 3 Be at 1.78 to 1.79 Å from its middle. The host's other largest moves are O by 0.42 Å, O by 0.32 Å and O by 0.32 Å.", "nearest_atoms_Å": ["Be 0.00 2.04 0.41", "Ar 0.00 0.23 0.32", "O 0.00 -1.65 -0.57", "Be 0.00 -0.88 -1.93", "O -1.48 1.99 -0.19", "O 1.48 1.99 -0.19", "Be -1.36 -1.68 0.29", "Be 1.37 -1.68 0.29", "Be 1.51 3.46 0.40", "Be -1.51 3.46 0.40", "O 0.00 1.08 2.42"]}, "Bader_charges_and_volumes_in_r²SCAN": "Ar -0.15 e and 13.5 Å³; O -1.68 e and 10.2 Å³; Be +1.75 e and 1.5 Å³", "elastic_dipole_eV": {"r²SCAN": [25.1, 43.1, 25.4, 3.6, 0.0, 0.0], "HSE06": [25.2, 42.6, 25.5, 3.4, 0.0, 0.0], "PBEsol": [24.2, 39.4, 24.1, 2.9, 0.0, 0.0]}, "relaxation_volume_Å3": {"r²SCAN": 22.3, "HSE06": 21.9, "PBEsol": 21.5}}, "hop": {"largest_moves_between_its_ends": "Be by (0.0, 0.9, 1.4) Å, Ar by (0.0, -0.8, -0.9) Å and O by (0.0, -0.9, -0.2) Å", "barrier_eV": {"r²SCAN": 1.25, "HSE06": 1.23, "PBEsol": 1.12}, "migration_dipole_eV": {"r²SCAN": [1.0, 19.0, -22.9, 3.6, 0.0, 0.0], "HSE06": [1.1, 18.5, -22.8, 3.4, 0.0, 0.0], "PBEsol": [1.7, 16.9, -21.6, 2.9, 0.0, 0.0]}, "migration_volume_Å3": {"r²SCAN": -0.7, "HSE06": -0.7, "PBEsol": -0.7}, "slopes_of_the_barrier": {"meV_per_%_of_biaxial_strain": {"(0 0 1)": {"r²SCAN": -279, "HSE06": -278, "PBEsol": -267}}, "meV_per_%_of_strain_under_uniaxial_stress": {"[1 0 0]": {"r²SCAN": 7, "HSE06": 5, "PBEsol": -3}, "[1 1 0], [0 1 0]": {"r²SCAN": -161, "HSE06": -159, "PBEsol": -147}}}, "classical_rates_with_an_assumed_prefactor_of_1e13_per_s": {"at_400_°C": {"log10_of_hops_per_s": {"r²SCAN": 3.6, "HSE06": 3.8, "PBEsol": 4.6}, "factor_at_1_GPa_of_pressure": {"r²SCAN": 1.1, "HSE06": 1.1, "PBEsol": 1.1}, "range_of_the_methods_in_decades": 1.0}}}, "agreement_of_the_methods": "Each of the defect's volumes and slopes has 3 methods. Of the 5 that aren't close to zero, they agree on every sign, and their range is a median 4% of the largest size.", "series_in_r²SCAN": {"hydrostatic_pressure": {"volume_change_%": [-1.5, 0.0, 1.5], "pressure_GPa": [3.47, 0.0, -3.27], "lowest_form": {"change_in_formation_energy_meV": [489, 0, -477], "mean_distance_from_Ar_to_its_1_nearest_Be_Å": [1.817, 1.826, 1.835]}, "saddle": {"change_in_formation_energy_meV": [474, 0, -463], "mean_distance_from_Ar_to_its_1_nearest_Be_Å": [1.814, 1.815, 1.815]}, "barrier_eV": [1.24, 1.255, 1.269]}, "biaxial_strain_on_(0 0 1)": {"strain_%": [-2.0, -1.0, 0.0, 1.0, 2.0], "stress_GPa": [-12.19, -5.82, 0.0, 5.32, 10.16], "volume_change_per_unit_strain": 1.65, "lowest_form": {"change_in_formation_energy_meV": [603, 308, 0, -324, -664], "mean_distance_from_Ar_to_its_1_nearest_Be_Å": [1.823, 1.824, 1.826, 1.827, 1.828]}, "saddle": {"change_in_formation_energy_meV": [1203, 598, 0, -591, -1180], "mean_distance_from_Ar_to_its_1_nearest_Be_Å": [1.802, 1.807, 1.815, 1.823, 1.835]}, "barrier_eV": [1.854, 1.544, 1.255, 0.987, 0.738]}, "uniaxial_stress_along_[1 0 0]_unless_another_is_named": {"strain_%": [-1.0, 0.0, 1.0], "stress_GPa": [-4.33, 0.0, 4.08], "volume_change_per_unit_strain": 0.62, "lowest_form": {"change_in_formation_energy_meV": [112, 0, -124], "mean_distance_from_Ar_to_its_1_nearest_Be_Å": [1.825, 1.826, 1.826]}, "saddle": {"direction": ["[1 0 0]", null, "[1 1 0]"], "change_in_formation_energy_meV": [108, 0, -279], "mean_distance_from_Ar_to_its_1_nearest_Be_Å": [1.809, 1.815, 1.816]}, "barrier_eV": [1.251, 1.255, 1.099]}}, "run_times": ["r²SCAN relaxation and search for lower states of the perfect supercell, in the DFT code (224 atoms): 176 s on 8 vCPUs (AMD EPYC).", "r²SCAN relaxation and search for lower states, in the DFT code (225 atoms): 161 s on 8 vCPUs (AMD EPYC 9755).", "r²SCAN relaxations and searches for lower states under strain of the perfect supercell, in the DFT code, 4 runs (224 atoms): 253 to 613 s each on 8 vCPUs (AMD EPYC).", "r²SCAN relaxations and searches for lower states under strain, in the DFT code (225 atoms): 1,350 s on 8 vCPUs (AMD EPYC 9755).", "r²SCAN saddle search and search for lower states, in the DFT code (225 atoms): 682 s on 8 vCPUs (AMD EPYC 9755).", "r²SCAN saddle searches and searches for lower states under strain, in the DFT code (225 atoms): 1,364 s on 8 vCPUs (AMD EPYC 9755).", "HSE06 relaxation and search for lower states of the perfect supercell, in the DFT code (224 atoms): 24 s on one H200.", "HSE06 relaxation and search for lower states, in the DFT code (225 atoms): 25 s on one H100.", "HSE06 saddle search and search for lower states, in the DFT code (225 atoms): 29 s on one H100.", "PBEsol relaxation and search for lower states of the perfect supercell, in the DFT code (224 atoms): 72 s on 8 vCPUs (AMD EPYC).", "PBEsol relaxation and search for lower states, in the DFT code (225 atoms): 110 s on 8 vCPUs (AMD EPYC 9755).", "PBEsol saddle search and search for lower states, in the DFT code (225 atoms): 138 s on 8 vCPUs (AMD EPYC 9755)."]}